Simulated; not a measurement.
{"formula": "YFeB14", "space_group": "Imma", "property": "relaxed structure and formation energy", "method": {"name": "r²SCAN", "program": "dft", "known_error": "On magnetic metals in our tests, it missed measured formation enthalpies by 0.08 eV per atom and volumes by 2% on average. Its competing phases and elements may have used any of our builds. Put on one zero, their energies agreed within 0.13 meV per atom in nine of ten, but about one magnetic run in fifty ended in another state."}, "notes": ["A learned potential took the relaxation's first steps, and DFT finished it. No distortion of lower symmetry was looked for, except any that an order of spins or orbitals brings, so the crystal may be unstable against one.", "The hull is built from a list of measured and predicted phases of these elements, in the same method. Most of those were relaxed by a learned potential and then loosely by DFT, which in a few left the potential's cell as it was.", "In our tests the cohesive energies of 22 transition metals missed by 0.4 eV per atom on average, and a compound carries its elements' errors in proportion.", "The states at the Fermi level are averaged over about 0.1 eV.", "A label such as B1 counts that element's sites, in the structure's order.", "The formation energy is relative to hcp Y (ferromagnetic in r²SCAN, unlike the real metal; the moments lower that metal by about 40 meV per Y atom), ferromagnetic bcc Fe and α-rhombohedral B.", "Our list of phases has no other structure of this formula, so none was compared.", "r²SCAN puts the magnetic metals Cr, Fe and Co too low in energy beside many of their compounds, so one that has been made can seem unstable, most of all where that element is among its competing phases. In our tests, the formation energies of CoSb, Co₂P, Zr₂Co, HfCo₂, FeGe, FeSi and Cr₃Si lay about 0.1 to 0.2 eV per atom above measured ones, but those of Pt's alloys with Cr or Fe (CrPt₃, FePt, FePt₃ and Fe₃Pt) lay about as far below.", "r²SCAN can give a metal moments that are too large, or that the real one lacks, and can choose the wrong order."], "values": {"formation_energy_eV_per_atom": -0.18, "energy_above_hull_meV_per_atom": 68, "cohesive_energy_eV_per_atom": 6.15, "band_gap_eV": 0.0, "states_at_fermi_level_per_eV_per_atom": 0.09, "unenhanced_sommerfeld_coefficient_mJ_per_K2_per_mol_of_atoms": 0.2, "density_g_per_cm3": 3.86, "volume_Å3_per_atom": 7.97, "magnetic_order": "antiferromagnetic", "kind_of_order_is_decided_in_this_method": true, "net_moment_μB_per_formula_unit": 0.0, "dimensions_of_bonding": 3, "is_polar": false, "nearest_neighbours_Å": {"B–B": 1.73, "Fe–B": 2.13, "Y–B": 2.48}, "neighbours": {"Y": "20 B at 2.48 to 3.16 Å, 2 Y at 3.49 Å and 2 Fe at 3.49 Å", "Fe": "12 B (4 at 2.13, 4 at 2.35 and 4 at 2.46 Å) [4 more B at 2.91 Å]", "B1": "6 B at 1.75 to 1.88 Å and 2 Fe at 2.35 Å", "B2": "3 B (2 at 1.73 and 1 at 1.75 Å), 2 Fe at 2.13 Å and 1 Y at 2.48 Å", "B3": "6 B at 1.76 to 1.88 Å and 1 Y at 2.87 Å", "B4": "6 B at 1.80 to 1.88 Å and 2 Y at 2.78 and 2.83 Å", "B5": "6 B at 1.73 to 1.85 Å, 1 Fe at 2.46 Å and 1 Y at 2.77 Å"}, "shortest_distances_of_other_pairs_Å": {"Fe–Fe": 2.92}, "lowest_mixture_of_other_formulas": [{"formula": "YB12", "space_group": "Fm-3m", "share_of_atoms": 0.812, "formation_energy_eV_per_atom": -0.265, "structure_is_from": "the Materials Project"}, {"formula": "FeB", "space_group": "Cmcm", "share_of_atoms": 0.125, "formation_energy_eV_per_atom": -0.265, "structure_is_from": "the Materials Project"}, {"formula": "B", "share_of_atoms": 0.062}], "energy_above_that_mixture_meV_per_atom": 68}, "structure": {"cell": {"a": 5.849, "b": 10.561, "c": 8.258}, "sites": [["Y", "4e", 0, 0.25, 0.6343], ["Fe", "4c", 0.25, 0.25, 0.25], ["B", "8h", 0, 0.0879, 0.1686], ["B", "8h", 0, 0.1374, 0.3708], ["B", "8h", 0, 0.1668, 0.9651], ["B", "16j", 0.1605, 0.0602, 0.8387], ["B", "16j", 0.2482, 0.0793, 0.0468]], "relaxed_in": "r²SCAN", "before_relaxation": {"source": "a calculated one from the Alexandria database", "space_group": "Imma", "cell": {"a": 5.841, "b": 10.586, "c": 8.265}, "sites": [["Y", "4e", 0, 0.25, 0.6317], ["Fe", "4c", 0.25, 0.25, 0.25], ["B", "8h", 0, 0.0881, 0.1686], ["B", "8h", 0, 0.1356, 0.3697], ["B", "8h", 0, 0.1667, 0.9655], ["B", "16j", 0.1608, 0.06, 0.8386], ["B", "16j", 0.2481, 0.0798, 0.0471]]}}, "run_times": {"relaxation_and_ground_state": ["The learned potential PET-OMat, first guess at the structure, which DFT may not use (32 atoms): 8 s on 4 vCPUs (Intel Xeon).", "r²SCAN single point (32 atoms, 45 k-points, spin-polarised): 24 s on 4 vCPUs (Intel Xeon).", "r²SCAN single point, 12 runs: from 4 s (32 atoms, 144 k-points, light settings) to 53 s (64 atoms, 200 k-points, spin-polarised) on 16 vCPUs, summing to 3.8 min.", "r²SCAN relaxation, 3 runs (spin-polarised): from 15 s (32 atoms, 192 k-points, 8 steps) to 25 s (32 atoms, 160 k-points, 7 steps) on 16 vCPUs (AMD EPYC), summing to 62 s.", "r²SCAN single point with band energies (64 atoms, 200 k-points, bands at 114 k-points, spin-polarised): 72 s on 16 vCPUs (AMD EPYC).", "Together these used 99 vCPU-minutes."]}}